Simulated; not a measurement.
{"formula": "Gd2Ti2O7", "space_group": "Fd-3m", "property": "core-level binding energy in X-ray photoemission", "of": {"line": "O 1s"}, "method": {"name": "HSE06 without the valence electrons' spin–orbit coupling, with a core electron taken out of one atom in a supercell of 88 atoms, and the valence electrons relaxed (ΔSCF)", "program": "dft", "known_error": "In our tests without moments, this calculation in HSE06 missed 25 measured lines of B to Ti by 0.45 eV on average, mostly on the low side."}, "notes": ["The spins were started in the crystal's antiferromagnetic order.", "Counted from the valence band's top, an energy tells as much of that top as of the atom's charge, and a spectrum that is counted from the Fermi level would lie higher.", "The sites of O are numbered as the structure lists them, and a value without a site is the mean over its atoms.", "The energies are the calculation's own, with no measured line to set their scale. In the supercell, the DFT code's search for a lower state of the electrons was off. Satellites, vibrations and surfaces are left out.", "The remaining notes are on the crystal's structure and ground state.", "In a wide-gap oxide of Ti, V, Nb, Ta, Mo or W, the gap in r²SCAN is typically 0 to 15% below the measured edge of absorption, by our tests.", "r²SCAN can choose the wrong magnetic order, or give one to a crystal that really has none."], "caution": "The crystal's structure or ground state is in some doubt; see the notes after the results.", "values": {"binding_energy_from_the_valence_band_top_eV": 526.3, "binding_energy_from_the_valence_band_top_by_site_eV": {"O1": 526.89, "O2": 526.2}, "counted_from": "the valence band's top"}, "structure": {"origin_choice": 2, "cell": {"a": 10.178}, "sites": [["Gd", "16c", 0, 0, 0], ["Ti", "16d", 0.5, 0.5, 0.5], ["O", "8a", 0.125, 0.125, 0.125], ["O", "48f", 0.4225, 0.125, 0.125]], "relaxed_in": "r²SCAN", "starting_structure": "a calculated one from the Materials Project"}, "ground_state": {"method": "r²SCAN", "program": "dft", "energy_above_hull_meV_per_atom": 0, "magnetic_order": "antiferromagnetic"}, "notes_on_the_results": {"notes": ["The same calculation in plain r²SCAN gives a mean of 527.70 eV. Part of that difference is the core's own, and alike in all of the element's crystals.", "The hole leaves the supercell charged. The DFT code adds 0.32 eV for its periodic images, with the electrons' permittivity of 6.2 that it gives in PBEsol.", "The remaining notes are on the crystal's structure and ground state.", "Learned potentials relaxed some other structures of this formula and put them higher, and DFT didn't calculate them, so one may still be lower."]}, "run_times": {"this_property": ["HSE06 single point (22 atoms, 16 k-points, spin-polarised): 40 s on 16 vCPUs (AMD EPYC).", "PBEsol DFPT permittivity and Born charges with their ground state (22 atoms, 4×4×4 k-mesh, 6×6×6 k-mesh for the field's response in a reduced basis, spin-polarised): 4.3 min on 16 vCPUs (AMD EPYC).", "pydefect, image-charge correction: 1 s on 4 vCPUs (Intel Xeon).", "HSE06 ΔSCF core-level binding energy from a ground state and a core-hole run, 2 runs (88 atoms, 4 k-points, spin-polarised): 20 to 25 min each on 32 vCPUs (AMD EPYC).", "r²SCAN single point (22 atoms, 16 k-points, spin-polarised): 12 s on 4 vCPUs (AMD EPYC).", "r²SCAN ΔSCF core-level binding energy from a ground state and a core-hole run, 2 runs (88 atoms, 4 k-points, spin-polarised): 2.0 to 2.2 min each on 16 vCPUs (AMD EPYC).", "Together these used 26 vCPU-hours."]}}